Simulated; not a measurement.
{"formula": "La3AgSnSe7", "space_group": "P6_3", "property": "infrared spectrum", "method": {"name": "r²SCAN+rVV10, from the harmonic vibrations at Γ and the Born charges, with the response to a field in r²SCAN", "program": "dft", "known_error": "In our tests of r²SCAN on 200 measured infrared and Raman lines of 41 crystals, half of the frequencies were within 1.6% and nine in ten within 7%, soft ones worst, but no intensity was compared with a measurement."}, "notes": ["By symmetry, the optical modes are 12E2, seen in Raman spectra alone; 11A + 11E1, seen in both Raman and infrared spectra; and 12B, seen in neither.", "Only a few kinds of bond are examined in naming a mode's motion, so it may also stretch others.", "The lines are at their harmonic, transverse frequencies. Stability away from Γ wasn't calculated. Intensities are areas, averaged over directions and for a mole of the formula as it's written. A relative one has the largest as 100, and is null where symmetry forbids the line. Brackets give the direction of the field that is absorbed. Only the main shares of the kinetic energy are given.", "The values leave out spin–orbit coupling.", "The remaining notes are on the crystal's structure and ground state.", "r²SCAN+rVV10 puts Cu's and Ag's filled d levels too high, so such a compound's gap is typically 0.6 to 1.1 eV too narrow, and can close."], "structure": {"cell": {"a": 10.839, "c": 6.26}, "sites": [["Ag", "2a", 0, 0, 0], ["La", "6c", 0.1347, 0.3576, 0.4409], ["Sn", "2b", "1/3", "2/3", 0.8586], ["Se", "2b", "1/3", "2/3", 0.2558], ["Se", "6c", 0.0886, 0.5734, 0.6914], ["Se", "6c", 0.1037, 0.2691, 0.9628]], "relaxed_in": "r²SCAN+rVV10", "starting_structure": "a calculated one from the Materials Project"}, "values": {"infrared_active_lines": 22, "strongest_line_cm-1": 145, "its_intensity_km_per_mol": 1462, "total_intensity_km_per_mol": 2931, "highest_polar_longitudinal_frequency_cm-1": 270, "lines": [{"frequency_cm-1": 31, "symmetry": "A (∥ c)", "relative_intensity": 0, "raman_active": true, "kinetic_energy": "Ag 81%"}, {"frequency_cm-1": 42, "symmetry": "A (∥ c)", "relative_intensity": 0, "raman_active": true, "kinetic_energy": "La 60%, Se 33%"}, {"frequency_cm-1": 59, "symmetry": "E2", "relative_intensity": null, "raman_active": true, "kinetic_energy": "Se 44%, Sn 37%"}, {"frequency_cm-1": 61, "symmetry": "E1 (⊥ c)", "relative_intensity": 0, "raman_active": true, "kinetic_energy": "La 39%, Se 33%, Sn 21%"}, {"frequency_cm-1": 65, "symmetry": "B", "relative_intensity": null, "raman_active": false, "kinetic_energy": "Ag 97%"}, {"frequency_cm-1": 67, "symmetry": "E2", "relative_intensity": null, "raman_active": true, "kinetic_energy": "La 48%, Se 31%, Ag 18%"}, {"frequency_cm-1": 68, "symmetry": "B", "relative_intensity": null, "raman_active": false, "kinetic_energy": "Se 35%, La 35%, Sn 28%"}, {"frequency_cm-1": 69, "symmetry": "E1 (⊥ c)", "relative_intensity": 0, "raman_active": true, "kinetic_energy": "Se 44%, La 29%, Sn 16%"}, {"frequency_cm-1": 73, "symmetry": "E2", "relative_intensity": null, "raman_active": true, "kinetic_energy": "Se 44%, Ag 28%, La 22%"}, {"frequency_cm-1": 75, "symmetry": "B", "relative_intensity": null, "raman_active": false, "kinetic_energy": "La 74%, Se 24%"}, {"frequency_cm-1": 80, "symmetry": "E2", "relative_intensity": null, "raman_active": true, "kinetic_energy": "La 69%, Se 22%"}, {"frequency_cm-1": 81, "symmetry": "E1 (⊥ c)", "relative_intensity": 3, "raman_active": true, "kinetic_energy": "La 35%, Se 32%, Ag 26%"}, {"frequency_cm-1": 82, "symmetry": "A (∥ c)", "relative_intensity": 0, "raman_active": true, "kinetic_energy": "Se 68%, Sn 20%"}, {"frequency_cm-1": 92, "symmetry": "E2", "relative_intensity": null, "raman_active": true, "kinetic_energy": "Se 54%, La 42%"}, {"frequency_cm-1": 92, "symmetry": "E1 (⊥ c)", "relative_intensity": 1, "raman_active": true, "kinetic_energy": "Se 56%, La 39%"}, {"frequency_cm-1": 109, "symmetry": "E1 (⊥ c)", "relative_intensity": 0, "raman_active": true, "kinetic_energy": "Se 71%, La 24%"}, {"frequency_cm-1": 111, "symmetry": "B", "relative_intensity": null, "raman_active": false, "kinetic_energy": "La 55%, Se 31%"}, {"frequency_cm-1": 112, "symmetry": "A (∥ c)", "relative_intensity": 28, "raman_active": true, "kinetic_energy": "Se 48%, La 43%"}, {"frequency_cm-1": 113, "symmetry": "B", "relative_intensity": null, "raman_active": false, "kinetic_energy": "Se 71%, La 28%"}, {"frequency_cm-1": 116, "symmetry": "B", "relative_intensity": null, "raman_active": false, "kinetic_energy": "La 51%, Se 47%"}, {"frequency_cm-1": 117, "symmetry": "E2", "relative_intensity": null, "raman_active": true, "kinetic_energy": "Se 80%, La 18%"}, {"frequency_cm-1": 121, "symmetry": "E1 (⊥ c)", "relative_intensity": 3, "raman_active": true, "kinetic_energy": "Se 76%, La 24%"}, {"frequency_cm-1": 123, "symmetry": "E2", "relative_intensity": null, "raman_active": true, "kinetic_energy": "Se 73%, La 27%"}, {"frequency_cm-1": 124, "symmetry": "A (∥ c)", "relative_intensity": 8, "raman_active": true, "kinetic_energy": "Se 79%"}, {"frequency_cm-1": 128, "symmetry": "E2", "relative_intensity": null, "raman_active": true, "kinetic_energy": "Se 67%, La 31%"}, {"frequency_cm-1": 129, "symmetry": "E1 (⊥ c)", "relative_intensity": 10, "raman_active": true, "kinetic_energy": "Se 67%, La 31%"}, {"frequency_cm-1": 133, "symmetry": "B", "relative_intensity": null, "raman_active": false, "kinetic_energy": "Se 83%, La 16%"}, {"frequency_cm-1": 136, "symmetry": "A (∥ c)", "relative_intensity": 3, "raman_active": true, "kinetic_energy": "La 48%, Se 48%"}, {"frequency_cm-1": 139, "symmetry": "A (∥ c)", "relative_intensity": 3, "raman_active": true, "kinetic_energy": "Se 71%, La 28%"}, {"frequency_cm-1": 143, "symmetry": "E2", "relative_intensity": null, "raman_active": true, "kinetic_energy": "Se 86%"}, {"frequency_cm-1": 143, "symmetry": "B", "relative_intensity": null, "raman_active": false, "kinetic_energy": "Se 75%, La 22%"}, {"frequency_cm-1": 145, "symmetry": "E1 (⊥ c)", "relative_intensity": 100, "raman_active": true, "kinetic_energy": "Se 65%, La 33%"}, {"frequency_cm-1": 150, "symmetry": "A (∥ c)", "relative_intensity": 7, "raman_active": true, "kinetic_energy": "Se 52%, La 45%"}, {"frequency_cm-1": 160, "symmetry": "B", "relative_intensity": null, "raman_active": false, "kinetic_energy": "Se 82%"}, {"frequency_cm-1": 161, "symmetry": "E2", "relative_intensity": null, "raman_active": true, "kinetic_energy": "Se 79%, La 17%"}, {"frequency_cm-1": 166, "symmetry": "B", "relative_intensity": null, "raman_active": false, "kinetic_energy": "Se 95%", "motion": "stretches Ag–Se"}, {"frequency_cm-1": 168, "symmetry": "E1 (⊥ c)", "relative_intensity": 3, "raman_active": true, "kinetic_energy": "Se 88%"}, {"frequency_cm-1": 173, "symmetry": "A (∥ c)", "relative_intensity": 2, "raman_active": true, "kinetic_energy": "Se 90%"}, {"frequency_cm-1": 196, "symmetry": "E2", "relative_intensity": null, "raman_active": true, "kinetic_energy": "Se 63%, Ag 35%", "motion": "stretches Ag–Se"}, {"frequency_cm-1": 197, "symmetry": "A (∥ c)", "relative_intensity": 1, "raman_active": true, "kinetic_energy": "Se 99%", "motion": "stretches Sn–Se"}, {"frequency_cm-1": 197, "symmetry": "E1 (⊥ c)", "relative_intensity": 1, "raman_active": true, "kinetic_energy": "Se 61%, Ag 37%", "motion": "stretches Ag–Se"}, {"frequency_cm-1": 198, "symmetry": "B", "relative_intensity": null, "raman_active": false, "kinetic_energy": "Se 97%", "motion": "stretches Sn–Se"}, {"frequency_cm-1": 229, "symmetry": "E1 (⊥ c)", "relative_intensity": 16, "raman_active": true, "kinetic_energy": "Se 60%, Sn 40%", "motion": "stretches Sn–Se"}, {"frequency_cm-1": 237, "symmetry": "E2", "relative_intensity": null, "raman_active": true, "kinetic_energy": "Se 57%, Sn 40%", "motion": "stretches Sn–Se"}, {"frequency_cm-1": 264, "symmetry": "A (∥ c)", "relative_intensity": 9, "raman_active": true, "kinetic_energy": "Se 59%, Sn 41%", "motion": "stretches Sn–Se"}, {"frequency_cm-1": 264, "symmetry": "B", "relative_intensity": null, "raman_active": false, "kinetic_energy": "Se 57%, Sn 43%", "motion": "stretches Sn–Se"}]}, "ground_state": {"method": "r²SCAN+rVV10", "program": "dft", "energy_above_hull_meV_per_atom": 0, "magnetic_order": "none"}, "notes_on_the_results": {"notes": ["The Born charges, as means over directions and each element's atoms, are 0.56 for Ag, 4.26 for La, 3.12 for Sn and −2.35 for Se. A line's dipole needn't follow from the mean Born charges, since their principal values run from −3.11 to −1.56 for Se."]}, "run_times": {"this_property": ["r²SCAN+rVV10 finite-difference Γ-point phonons with their ground state (24 atoms, 45 k-points): 12 min on 16 vCPUs (AMD EPYC).", "r²SCAN DFPT permittivity and Born charges with their ground state (24 atoms, 45 k-points, further k-points of its own for the field's response): 2.8 min on 16 vCPUs (AMD EPYC).", "Together these used 3.9 vCPU-hours."]}}